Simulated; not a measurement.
{"formula": "Mg2BiS", "space_group": "R-3m", "property": "Bader charges", "method": {"name": "r²SCAN, with Bader's analysis of the density", "program": "our DFT code", "known_error": "In our tests on over 100 crystals, our DFT code's and VASP's mean charges of an element differed by 0.01 e in the median, and by about 0.3 e at most, in perchlorates, where our DFT code's match a calculation with all the electrons."}, "notes": ["A Bader charge is not an oxidation state: in a salt it's usually smaller, and in an alloy it also counts how the atoms share the space.", "Our own script averages the atoms' charges, and gives any maximum of the density on a bond between two like atoms of a non-metal or metalloid to those atoms.", "Electrons between the atoms, as in an electride, count as an atom's unless the density has a maximum there.", "The values leave out spin–orbit coupling."], "structure": {"cell": {"a": 3.793, "c": 21.359}, "sites": [["Mg", "6c", 0, 0, 0.2355], ["Bi", "3a", 0, 0, 0], ["S", "3b", 0, 0, 0.5]], "relaxed_in": "r²SCAN", "starting_structure": "a calculated one from the Alexandria database"}, "values": {"mean_charges_e": {"Mg": 1.63, "Bi": -1.47, "S": -1.79}, "mean_basin_volumes_Å3": {"Mg": 6.6, "Bi": 43.0, "S": 32.6}}, "ground_state": {"method": "r²SCAN", "program": "our DFT code", "energy_above_hull_meV_per_atom": 108, "magnetic_order": "none"}, "run_times": {"this_property": ["Our DFT code, r²SCAN single point with Bader charges (4 atoms, 2,916 k-points): 18 s on 4 vCPUs (AMD EPYC)."]}}